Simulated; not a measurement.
{"formula": "Sr3Au2Sn", "space_group": "P4/mmm", "property": "plasma frequency and Fermi velocity", "method": {"name": "r²SCAN", "program": "The DFT code and BoltzTraP2 26.3.1", "known_error": "In our tests on 28 metals, its plasma frequencies missed the measured ones by 13% in the median and were mostly too high, most of all in the magnets Fe and FeSn, at 1.7 and 2.6 times the measured."}, "notes": ["BoltzTraP2 interpolated the bands from 300 irreducible k-points. The sums over the Fermi surface are at 300 K, without spin–orbit coupling. The plasma frequency is Drude's, unscreened. All electrons are taken to have one mean free path λ, which isn't calculated. Correlations that make electrons heavier are left out."], "structure": {"cell": {"a": 3.836, "c": 11.956}, "sites": [["Sr", "1a", 0, 0, 0], ["Sr", "2g", 0, 0, 0.3196], ["Au", "2h", 0.5, 0.5, 0.1582], ["Sn", "1d", 0.5, 0.5, 0.5]], "relaxed_in": "r²SCAN", "starting_structure": "a calculated one from the Alexandria database"}, "values": {"plasma_frequency_eV": 5.02, "rms_fermi_velocity_1e5_m_per_s": 7.38, "resistivity_times_mean_free_path_1e-16_ohm_m2": 15.3, "lowest_plasma_frequency_eV": 3.76, "highest_plasma_frequency_eV": 5.54, "resistivity_times_mean_free_path_along_best_axis_1e-16_ohm_m2": 12.3, "resistivity_times_mean_free_path_along_worst_axis_1e-16_ohm_m2": 30.2}, "ground_state": {"method": "r²SCAN", "program": "dft", "energy_above_hull_meV_per_atom": 68, "magnetic_order": "none"}, "notes_on_the_results": {"notes": ["The plasma frequency is 5.54 eV in the ab plane and 3.76 along c, with a root mean square of 5.02. On their own k-mesh, these sums have 0.52 states per eV and atom at the Fermi level.", "The resistivity times λ is 12.3 × 10⁻¹⁶ Ω m² in the ab plane and 30.2 along c, with a harmonic mean of 15.3."]}, "run_times": {"this_property": ["r²SCAN single point with band energies, 2 runs (6 atoms, 256 k-points): 15 s (bands at 56 k-points) and 16 s (bands at 126 k-points) on 4 vCPUs (AMD EPYC).", "r²SCAN single point with band energies, 3 runs (6 atoms, 256 k-points): from 9 s (bands at 300 k-points) to 12 s (bands at 320 k-points) on 16 vCPUs (AMD EPYC), summing to 30 s.", "BoltzTraP2, band interpolation and Boltzmann transport, 3 runs (6 atoms, 6 bands): from 15 s (56 irreducible k-points) to 15 s (300 irreducible k-points) on 4 vCPUs (Intel Xeon), summing to 45 s.", "Together these used 13 vCPU-minutes."]}}